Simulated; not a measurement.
{"formula": "Pd3Cu3Al2", "space_group": "Pmmm", "property": "relaxed structure and formation energy", "method": {"name": "r²SCAN", "program": "dft", "known_error": "On alloys and other crystals with few anions or none in our tests, it missed measured formation enthalpies by 0.05 eV per atom and volumes by 1.5% on average. Its competing phases and elements may have used any of our builds. Put on one zero, their energies agreed within 0.13 meV per atom in nine of ten, but about one magnetic run in fifty ended in another state."}, "notes": ["A learned potential took the relaxation's first steps, and DFT finished it. No distortion of lower symmetry was looked for, except any that an order of spins or orbitals brings, so the crystal may be unstable against one.", "The hull is built from a list of measured and predicted phases of these elements, in the same method. Most of those were relaxed by a learned potential and then loosely by DFT, which in a few left the potential's cell as it was.", "In our tests the cohesive energies of 22 transition metals missed by 0.4 eV per atom on average, and a compound carries its elements' errors in proportion.", "The states at the Fermi level are averaged over about 0.1 eV.", "A label such as Pd1 counts that element's sites, in the structure's order.", "The formation energy is relative to fcc Pd (ferromagnetic in r²SCAN, unlike the real metal; the moments lower that metal by about 10 meV per Pd atom), fcc Cu and fcc Al.", "Our list of phases has no other structure of this formula, so none was compared."], "structure": {"cell": {"a": 3.827, "b": 3.905, "c": 7.099}, "sites": [["Pd", "1a", 0, 0, 0], ["Pd", "1c", 0, 0, 0.5], ["Pd", "1f", 0.5, 0.5, 0], ["Cu", "1h", 0.5, 0.5, 0.5], ["Cu", "2r", 0, 0.5, 0.2561], ["Al", "2s", 0.5, 0, 0.248]], "relaxed_in": "r²SCAN", "before_relaxation": {"source": "a calculated one from the Alexandria database", "space_group": "Pmmm", "cell": {"a": 3.904, "b": 3.977, "c": 7.067}, "sites": [["Pd", "1a", 0, 0, 0], ["Pd", "1c", 0, 0, 0.5], ["Pd", "1f", 0.5, 0.5, 0], ["Cu", "1h", 0.5, 0.5, 0.5], ["Cu", "2r", 0, 0.5, 0.2563], ["Al", "2s", 0.5, 0, 0.2486]]}}, "values": {"formation_energy_eV_per_atom": -0.503, "energy_above_hull_meV_per_atom": 48, "cohesive_energy_eV_per_atom": 4.4, "band_gap_eV": 0.0, "states_at_fermi_level_per_eV_per_atom": 0.26, "unenhanced_sommerfeld_coefficient_mJ_per_K2_per_mol_of_atoms": 0.61, "density_g_per_cm3": 8.83, "volume_Å3_per_atom": 13.26, "magnetic_order": "none", "dimensions_of_bonding": 3, "is_polar": false, "nearest_neighbours_Å": {"Cu–Cu": 2.58, "Pd–Al": 2.6, "Pd–Cu": 2.61}, "neighbours": {"Pd1": "4 Al at 2.60 Å, 4 Cu at 2.67 Å and 4 Pd at 2.73 Å [cuboctahedron]", "Pd2": "8 Cu (4 at 2.61 and 4 at 2.73 Å) and 4 Al at 2.62 Å [cuboctahedron]", "Pd3": "4 Al at 2.63 Å, 4 Cu at 2.64 Å and 4 Pd at 2.73 Å [cuboctahedron]", "Cu1": "4 Cu at 2.58 Å, 4 Al at 2.65 Å and 4 Pd at 2.73 Å [cuboctahedron]", "Cu2": "2 Cu at 2.58 Å, 6 Pd (2 at 2.61, 2 at 2.64 and 2 at 2.67 Å) and 4 Al at 2.73 Å [cuboctahedron]", "Al": "6 Pd (2 at 2.60, 2 at 2.62 and 2 at 2.63 Å) and 6 Cu (2 at 2.65 and 4 at 2.73 Å) [cuboctahedron]"}, "shortest_distances_of_other_pairs_Å": {"Al–Al": 3.52}, "lowest_mixture_of_other_formulas": [{"formula": "Pd2CuAl", "space_group": "I4/mmm", "share_of_atoms": 0.5, "formation_energy_eV_per_atom": -0.64, "structure_is_from": "OQMD"}, {"formula": "PdAl", "space_group": "P2_13", "share_of_atoms": 0.25, "formation_energy_eV_per_atom": -0.926, "structure_is_from": "the Materials Project"}, {"formula": "Cu", "share_of_atoms": 0.25}], "energy_above_that_mixture_meV_per_atom": 48}, "notes_on_the_results": {"notes": ["No lower state came from starting with parallel spins."]}, "run_times": {"relaxation_and_ground_state": ["The learned potential PET-MAD, first guess at the structure, which DFT may not use (8 atoms): 13 s on 4 vCPUs (AMD EPYC).", "r²SCAN single point, 5 runs (8 atoms): from 8 s (294 k-points, light settings) to 18 s (810 k-points) on 4 vCPUs (AMD EPYC), summing to 62 s.", "r²SCAN relaxation (8 atoms, 392 k-points, 6 steps): 10 s on 16 vCPUs (AMD EPYC).", "r²SCAN single point with band energies (8 atoms, 392 k-points, bands at 366 k-points): 7 s on 16 vCPUs (AMD EPYC).", "Together these used 9.5 vCPU-minutes."]}}